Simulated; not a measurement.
{"title": "The resistivity that dilute B adds to Rh", "method": "Plane-wave PAW DFT in our DFT code, at 570 eV with a Fermi–Dirac smearing of 0.1 eV. In a small cell of 64 sites, r²SCAN relaxed each defect from one or more shaken starts with no symmetry, and the lowest end was searched for lower electronic and magnetic states in each functional but LAK, which is run without spin, and only where r²SCAN finds no moment. A moment that gains under 0.01 eV is dropped. That form, and up to two within 0.2 eV of it, were then relaxed with their symmetry held in a large cell of 216 sites at the crystal's own lattice, which chose between them. The resistivity is that of a lone defect in the infinite metal, to all orders in the large cell's self-consistent potential (on 3×3×3 k-points), and is averaged over its equivalent sites and orientations. One at.% is one defect for each 100 of the crystal's atoms. PBEsol, RPBE and LAK take the same structure, scaled to their own volume of the crystal. It's the cold, dilute limit, with no phonons, clusters or Kondo effect, and with no spin–orbit coupling unless that is named.", "our tests": "In our r²SCAN tests on about ten symmetric defects in six good metals, a denser mesh or a smearing of 0.04 eV changed the resistivity by at most 2%, and a cell of half the size by at most 4% (or 5% for one very weak scatterer). On 28 impurities' places, about twice as many fresh starts of the same kinds found nothing lower by more than about 0.01 eV, but other kinds of start often did. The functionals' spread is no bound on the error. Every guest between the sites also had a separate search, which began with it in a host atom's place. That found a lower form for about one in twelve, all in compounds, and their records give that form or tell of it. About half of all the guests between the sites also had a wider search in VASP, which led to a form lower than ours for about 4% of them, so some of the rest probably have one too. Where H, B, C, N, O, F, P, S, Cl or Ar stands for a host atom, it was also searched from farther off that site. That found a lower form or pair at about one site in five, as their records say. Other guests had that search only in a few roomy hosts. About 600 of the searched sites also had a wider search in VASP, which led to a still lower form or pair at about 4% of them, so some of the rest probably have one too.", "lab check": "This method passed its lab check on elemental metals. The main method differed from the measured residual resistivities of 67 solutes and vacancies, in 12 elemental metals, by 30% on average, where our limit for passing is 35%. The 6 vacancies were off by a factor of 1.6 on average (5 too high), and the 12 solutes in cobalt by a factor of 1.6 on average (11 too low). The worst was a magnetic solute, too low by a factor of 4.9 in r²SCAN, but within a quarter in three other functionals. The main method differed from 6 less certain values, among them Ru's only two, by a factor of 2.3 on average. We found no measurement for Rh, Ir or a compound.", "host": {"formula": "Rh", "structure": "fcc", "space group": "Fm-3m (225)", "a, b and c in r²SCAN, Å": [3.802, 3.802, 3.802]}, "defects": [{"defect": "B between the sites", "the added resistivity in the dilute limit, in µΩ·cm per at.%, as a mean over directions": {"r²SCAN": 1.4, "PBEsol": 1.45, "RPBE": 1.46, "LAK": 1.36}, "the methods' range, as % of their mean": 7, "that resistivity from the small cell, in r²SCAN": {"relaxed": 1.31}, "the relaxed defect, in r²SCAN": {"nearest atoms' distances from it, Å (and those of their sites in the perfect crystal)": ["6 Rh at 2.03 (1.90)"], "largest move of a host atom, Å": 0.13, "swelling of the crystal at a fixed number of sites, Å³, from the stress": 9.2, "Bader charge, e": 0.3}, "search": {"starts": 3, "of which ended in this form": 2, "next lowest ends, in r²SCAN": [{"eV higher, in the small cell": 2.23, "nearest atoms": {"Rh": 4}, "shortest distance, Å": 1.89}]}}, {"defect": "B bound to a vacancy on the Rh site", "the added resistivity in the dilute limit, in µΩ·cm per at.%, as a mean over directions": {"r²SCAN": 3.55, "PBEsol": 3.62, "RPBE": 3.63, "LAK": 3.51}, "the methods' range, as % of their mean": 3, "that resistivity from the small cell, in r²SCAN": {"relaxed": 3.58, "with the host's atoms left on their sites": 3.33}, "the relaxed defect, in r²SCAN": {"nearest atoms' distances from it, Å (and those of their sites in the perfect crystal)": ["4 Rh at 2.03 (1.99)", "1 Rh at 2.48 (2.49)"], "largest move of a host atom, Å": 0.06, "distance from the site's middle, Å": 1.32, "swelling of the crystal at a fixed number of sites, Å³, from the stress": 0.2, "Bader charge, e": 0.33}, "search": {"starts": 4, "of which ended in this form": 4}}], "where it sits": {"about": "Each place's energy over the lowest one's, in eV, with any host atom that it replaces returned to the crystal. Vibrations are left out, and this doesn't say how much dissolves.", "between the sites": {"r²SCAN": 0.0, "PBEsol": 0.0, "RPBE": 0.0}, "bound to a vacancy on the Rh site": {"r²SCAN": 1.23, "PBEsol": 1.36, "RPBE": 1.28}}, "series": ["The resistivity of B between the sites in conductors for wiring", "The resistivity of foreign atoms between the sites of Rh", "The resistivity of B in place of an atom in conductors for wiring", "The resistivity of foreign atoms on the Rh site of Rh"], "structures, in r²SCAN": {"crystal": {"primitive vectors, Å": [[0.0, 1.9011, 1.9011], [1.9011, 0.0, 1.9011], [1.9011, 1.9011, 0.0]], "atoms, Å": ["Rh 0 0 0"], "supercell, in primitive vectors": [[6, 0, 0], [0, 6, 0], [0, 0, 6]]}, "B between the sites": {"place in the crystal, Å": [1.901, 1.901, 1.901], "nearest atoms, from there": ["B 0 0 0", "Rh 0 0 -2.028", "Rh 0 -2.028 0", "Rh 2.028 0 0", "Rh -2.028 0 0", "Rh 0 2.028 0", "Rh 0 0 2.028", "Rh -1.921 -1.921 -1.921", "Rh 1.921 1.921 -1.921", "Rh 1.921 -1.921 1.921", "Rh 1.921 1.921 1.921", "Rh -1.921 -1.921 1.921", "Rh -1.921 1.921 -1.921", "Rh -1.921 1.921 1.921", "Rh 1.921 -1.921 -1.921"]}, "B bound to a vacancy on the Rh site": {"place in the crystal, Å": [0.0, 0.0, 0.0], "nearest atoms, from there": ["B 0 1.316 0", "Rh -1.874 -1.884 0", "Rh 0 -1.884 1.874", "Rh 0 -1.884 -1.874", "Rh 1.874 -1.884 0", "Rh 1.889 -0.027 1.889", "Rh -1.889 -0.027 -1.889", "Rh -1.889 -0.027 1.889", "Rh 1.889 -0.027 -1.889", "Rh 1.955 1.867 0", "Rh 0 1.867 -1.955", "Rh 0 1.867 1.955", "Rh -1.955 1.867 0", "Rh 0 -3.79 0", "Rh 0 -0.019 3.798", "Rh -3.798 -0.019 0", "Rh 3.798 -0.019 0", "Rh 0 -0.019 -3.798", "Rh 0 3.8 0"]}}, "run_times": ["r²SCAN relaxation of the perfect crystal in our DFT code (1 atoms): 4 s on 8 vCPUs (AMD EPYC).", "r²SCAN relaxations from several starts, without symmetry, in our DFT code, 2 runs (64 to 65 atoms): 1,233 to 1,730 s each on 16 vCPUs (AMD EPYC).", "r²SCAN search for lower electronic states in our DFT code, 2 runs (64 to 65 atoms): 746 to 990 s each on 16 vCPUs (AMD EPYC).", "PBEsol stresses of the perfect crystal, for its volume, in our DFT code (1 atoms): 6 s on 8 vCPUs (AMD EPYC).", "PBEsol search for lower electronic states in our DFT code, 2 runs (64 to 65 atoms): 262 to 543 s each on 16 vCPUs (AMD EPYC).", "RPBE stresses of the perfect crystal, for its volume, in our DFT code (1 atoms): 6 s on 8 vCPUs (AMD EPYC).", "RPBE search for lower electronic states in our DFT code, 2 runs (64 to 65 atoms): 293 to 593 s each on 16 vCPUs (AMD EPYC).", "r²SCAN relaxation in our DFT code, 2 runs (216 to 217 atoms): 134 to 718 s each on 16 vCPUs (AMD EPYC).", "r²SCAN residual resistivity in our DFT code, 5 runs (64 to 217 atoms): 76 to 678 s each on 16 vCPUs (AMD EPYC, Intel Xeon).", "PBEsol residual resistivity in our DFT code, 2 runs (216 to 217 atoms): 462 to 558 s each on 16 vCPUs (AMD EPYC).", "RPBE residual resistivity in our DFT code (217 atoms): 605 s on 16 vCPUs (AMD EPYC).", "LAK stresses of the perfect crystal, for its volume, in our DFT code (1 atoms): 7 s on 8 vCPUs (AMD EPYC).", "LAK residual resistivity in our DFT code (217 atoms): 478 s on 16 vCPUs (AMD EPYC).", "r²SCAN single point on the perfect supercell in our DFT code, 2 runs (64 to 216 atoms): 8 to 33 s each on 16 vCPUs (AMD EPYC).", "PBEsol single point on the perfect supercell in our DFT code (216 atoms): 31 s on 16 vCPUs (AMD EPYC).", "RPBE single point on the perfect supercell in our DFT code (216 atoms): 27 s on 16 vCPUs (AMD EPYC).", "r²SCAN stresses of the perfect crystal, for its volume, in our DFT code (1 atoms): 9 s on 8 vCPUs (AMD EPYC).", "RPBE residual resistivity in our DFT code, in which at least one calculation stopped for want of memory: 553 s on 16 vCPUs (AMD EPYC).", "RPBE residual resistivity in our DFT code (216 atoms): 19 s on one H200.", "LAK residual resistivity in our DFT code, in which at least one calculation stopped for want of memory: 482 s on 16 vCPUs (AMD EPYC).", "LAK residual resistivity in our DFT code (216 atoms): 27 s on one H200."]}